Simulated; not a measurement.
{"material": "amorphous Zn₀.₆Y₀.₄O₁.₂ on monolayer WS₂", "family": "amorphous insulators on monolayer channels", "design": {"channel": "WS2", "host": "Zn", "guest": "Y", "share": 0.4, "nitrogen": 0}, "what": "one periodic stack of amorphous Zn₀.₆Y₀.₄O₁.₂ and monolayer WS₂, with two interfaces", "formula": "W12Y24Zn36H8O76S24", "method": "A stack is periodic, with one perfect trigonal prismatic sheet of 12 formula units between the two faces of a film of the insulator. The film was melted and quenched alone by the learned potential PET-MAD, with every mass set to 25 u, and four hydrogens on each face, which extra anions balance (two H₂O in an oxide). Restraints kept it within 21 Å, the anions apart, and each hydrogen on an anion near its face. That potential, with D3's dispersion, laid the sheet on the film and set the stack's height. Then r²SCAN+rVV10 relaxed its atoms for up to about eight steps at Γ, and r²SCAN at one other k-point lined up the sheet and the film's middle by the potentials at their atoms. The insulator's edges are medians over 6 cells of the glass alone, which PET-MAD quenched and r²SCAN relaxed. They are from PBE0 with 1/ε∞ of exact exchange, in one snapshot of PET-MAD's zero-point and 300 K vibrations. The sheet is cut from the 2H crystal, as r²SCAN+rVV10 relaxes that. Its edges are the free sheet's in HSE06, each moved as spin–orbit coupling moves r²SCAN's. The code is our DFT code, but for the crystal, the spin–orbit shifts and the glass's ε∞, which are VASP's.", "check_against_measurements": {"summary": "This method failed its check, against 20 barriers for holes by photoemission on MoS₂ and WS₂ of one or more layers. A change of insulator was 1.31 eV off (root mean square), where 0.5 was allowed and predicting no change gives 1.28. The values were 1.0 eV off, and the worst, one each of TiO₂ and ZnO, 2.5 eV. Three changes of channel on silica were 0.95 eV off, against 0.57. Six conduction edges by internal photoemission were from 0.4 eV too low to 1.4 eV too high. These figures are from before hydrogen was tethered to the anions in the melt. The channel's gap, which the barrier for electrons subtracts, is unchecked, as are the density, the permittivity and the bonds.", "properties": {}}, "caveats": ["The barriers rest on the dipoles of the film's faces, which the potential and the assumed amount of hydrogen set, and the standard errors leave that out. The potential feels no long-range field, and nothing keeps a film unpolarised. So a stack's barriers are for the film's middle, between faces whose own can differ by 2 eV. An insulator that is grown on a sheet may meet it quite differently, and its screening of the sheet's gap isn't included.", "A stack has a gap if r²SCAN gives it over 0.3 eV at its one k-point. The others are averaged in, and the mean is unsound if they are the majority.", "By our own rule, a cell is partly crystallised if its cations' strongest Bragg peak is over half a perfect crystal's. Glassy ones have 0.15 to 0.4 of it, and some lie between.", "The hybrid's gaps of these glasses can miss those of real films by about 2 eV either way. Silica's is 9.9 eV against a measured 8.9 (Afanas'ev and Stesmans, 2000).", "The quick quench leaves defects in some films, such as molecules of water, or silicon with under four anions."], "this_stack": {"electron_barrier_ev": 1.46, "hole_barrier_ev": 0.65, "r2scan_gap_at_one_k_point_ev": 1.765}, "mean_of_all_stacks": {"electron_barrier_ev": 1.341, "hole_barrier_ev": 0.764, "percent_with_a_gap": 100.0}, "partly_crystallised": false, "strongest_bragg_peak_of_the_cations": 0.194, "closest_pair_across_without_hydrogen": {"atoms": "S–O", "angstrom": 2.92}, "hydrogens_on_no_anion": 0, "oxygens_with_two_or_more_hydrogens": 0, "quench_ps": 15.6, "structure_from_learned_potential": {"lattice_angstrom": [[10.97, 0.0, 0.0], [-5.485, 9.5, 0.0], [0.0, 0.0, 25.364]], "sites_fractional": [["W", 0.1888, 0.6904, 0.0601], ["S", 0.8544, 0.357, 0.9999], ["S", 0.8561, 0.3573, 0.1211], ["W", 0.3556, 0.0238, 0.0591], ["S", 0.0211, 0.6894, 0.999], ["S", 0.0229, 0.6913, 0.1221], ["W", 0.1879, 0.1911, 0.0593], ["S", 0.8537, 0.8572, 0.9995], ["S", 0.8551, 0.8565, 0.123], ["W", 0.3543, 0.5223, 0.0599], ["S", 0.02, 0.1894, 0.9983], ["S", 0.0231, 0.1912, 0.1221], ["W", 0.5209, 0.8566, 0.0607], ["S", 0.1881, 0.5238, 0.9983], ["S", 0.1887, 0.5241, 0.1218], ["W", 0.5217, 0.3568, 0.06], ["S", 0.1866, 0.0222, 0.9979], ["S", 0.188, 0.0239, 0.1197], ["W", 0.6886, 0.6904, 0.0611], ["S", 0.3561, 0.3566, 0.9977], ["S", 0.3548, 0.3559, 0.1216], ["W", 0.8556, 0.0239, 0.0614], ["S", 0.5225, 0.6902, 0.9989], ["S", 0.5198, 0.689, 0.1216], ["W", 0.6875, 0.1894, 0.0607], ["S", 0.3552, 0.8563, 0.9981], ["S", 0.3546, 0.8589, 0.1213], ["W", 0.855, 0.5245, 0.0611], ["S", 0.5228, 0.1911, 0.9983], ["S", 0.5208, 0.1899, 0.1215], ["W", 0.0199, 0.8557, 0.0602], ["S", 0.6896, 0.5255, 0.9998], ["S", 0.6869, 0.5224, 0.1226], ["W", 0.0227, 0.3566, 0.0602], ["S", 0.6892, 0.0223, 0.0], ["S", 0.6874, 0.0236, 0.1227], ["Y", 0.9155, 0.8104, 0.6364], ["Zn", 0.8834, 0.3951, 0.6462], ["Y", 0.405, 0.3774, 0.5323], ["O", 0.7994, 0.7099, 0.315], ["Y", 0.1092, 0.5264, 0.363], ["Zn", 0.7594, 0.3282, 0.4068], ["Zn", 0.9079, 0.4488, 0.7757], ["Zn", 0.7314, 0.0685, 0.2595], ["O", 0.8833, 0.562, 0.6192], ["O", 0.8015, 0.5038, 0.4948], ["O", 0.1556, 0.8668, 0.8697], ["O", 0.5337, 0.9503, 0.2798], ["Zn", 0.1956, 0.9372, 0.3855], ["Y", 0.6423, 0.9027, 0.8543], ["Zn", 0.6346, 0.2644, 0.876], ["O", 0.5794, 0.3447, 0.2953], ["O", 0.5386, 0.5784, 0.4797], ["O", 0.7175, 0.6986, 0.6878], ["O", 0.9431, 0.3627, 0.4209], ["Zn", 0.7966, 0.9846, 0.4288], ["Zn", 0.6933, 0.5669, 0.4519], ["Y", 0.4652, 0.6684, 0.4144], ["O", 0.4933, 0.1641, 0.7233], ["O", 0.813, 0.2437, 0.7859], ["O", 0.0702, 0.0314, 0.6794], ["O", 0.4558, 0.4824, 0.3605], ["O", 0.9309, 0.0071, 0.5914], ["O", 0.3592, 0.2514, 0.651], ["O", 0.4553, 0.2015, 0.8358], ["O", 0.8814, 0.0457, 0.8611], ["O", 0.2313, 0.1588, 0.3666], ["Y", 0.493, 0.1686, 0.6273], ["Y", 0.9849, 0.317, 0.5051], ["O", 0.2669, 0.7411, 0.238], ["O", 0.5832, 0.1838, 0.4443], ["Y", 0.6572, 0.1012, 0.7332], ["O", 0.0983, 0.8985, 0.3112], ["O", 0.8741, 0.0179, 0.2549], ["O", 0.1462, 0.9437, 0.4589], ["Zn", 0.0597, 0.6483, 0.5817], ["Zn", 0.7716, 0.8256, 0.265], ["O", 0.8706, 0.7321, 0.8943], ["O", 0.9783, 0.3087, 0.5995], ["O", 0.2694, 0.3167, 0.2565], ["O", 0.3295, 0.5978, 0.7307], ["Zn", 0.4263, 0.2952, 0.2521], ["Y", 0.3522, 0.5736, 0.8162], ["O", 0.7773, 0.7258, 0.5635], ["O", 0.3713, 0.7614, 0.8644], ["O", 0.8565, 0.7628, 0.4409], ["O", 0.574, 0.6916, 0.2466], ["Zn", 0.8937, 0.8429, 0.3728], ["Y", 0.1424, 0.1883, 0.6159], ["Zn", 0.6717, 0.2976, 0.5093], ["Zn", 0.2556, 0.2664, 0.7904], ["Zn", 0.1819, 0.4748, 0.6041], ["O", 0.6834, 0.4493, 0.3928], ["O", 0.4623, 0.5401, 0.5969], ["O", 0.3378, 0.937, 0.6587], ["Zn", 0.547, 0.3194, 0.7691], ["Y", 0.7013, 0.5946, 0.8423], ["O", 0.2094, 0.3791, 0.663], ["O", 0.0768, 0.2572, 0.7677], ["O", 0.3905, 0.0242, 0.3568], ["Zn", 0.2395, 0.9793, 0.5324], ["O", 0.0757, 0.5612, 0.5146], ["O", 0.2281, 0.6667, 0.6161], ["Zn", 0.1348, 0.4223, 0.7244], ["O", 0.1062, 0.3222, 0.3378], ["O", 0.3366, 0.6389, 0.3309], ["O", 0.325, 0.0988, 0.2291], ["O", 0.2743, 0.8638, 0.7715], ["O", 0.5956, 0.9083, 0.4068], ["O", 0.2107, 0.4003, 0.537], ["O", 0.423, 0.7525, 0.4931], ["O", 0.9952, 0.1317, 0.4695], ["Zn", 0.4079, 0.3378, 0.8804], ["Zn", 0.9802, 0.6941, 0.3154], ["O", 0.6068, 0.9013, 0.7735], ["Zn", 0.6394, 0.5276, 0.3304], ["O", 0.2216, 0.1456, 0.5434], ["O", 0.5981, 0.4175, 0.896], ["Y", 0.5824, 0.728, 0.55], ["O", 0.1764, 0.069, 0.7924], ["Zn", 0.8533, 0.6701, 0.7353], ["Zn", 0.3221, 0.4667, 0.303], ["Y", 0.998, 0.9289, 0.8449], ["O", 0.845, 0.3674, 0.8783], ["Zn", 0.7432, 0.5346, 0.5677], ["O", 0.8353, 0.798, 0.7892], ["O", 0.9072, 0.0229, 0.3647], ["Y", 0.3159, 0.9363, 0.2783], ["O", 0.0089, 0.4896, 0.7068], ["Y", 0.7843, 0.0888, 0.6061], ["O", 0.0375, 0.7733, 0.7012], ["O", 0.7567, 0.1823, 0.5265], ["Y", 0.4352, 0.4832, 0.6801], ["O", 0.0994, 0.7149, 0.389], ["Zn", 0.3861, 0.8555, 0.5998], ["Zn", 0.4389, 0.7483, 0.2702], ["O", 0.1055, 0.5292, 0.8149], ["Zn", 0.2598, 0.3495, 0.3978], ["Zn", 0.9772, 0.1031, 0.7221], ["Y", 0.0925, 0.1257, 0.3001], ["Zn", 0.7111, 0.8352, 0.7336], ["Zn", 0.9195, 0.2115, 0.3694], ["Zn", 0.2565, 0.5797, 0.5011], ["O", 0.4396, 0.4216, 0.7678], ["Zn", 0.3146, 0.0085, 0.8309], ["O", 0.0577, 0.816, 0.5531], ["Y", 0.2447, 0.0158, 0.7174], ["O", 0.7065, 0.2129, 0.6522], ["O", 0.9425, 0.5103, 0.3062], ["Y", 0.4646, 0.2501, 0.3858], ["Zn", 0.1775, 0.7266, 0.8337], ["Zn", 0.5687, 0.0204, 0.3564], ["O", 0.5769, 0.3421, 0.5644], ["O", 0.562, 0.6741, 0.8508], ["O", 0.2542, 0.3597, 0.8591], ["O", 0.2442, 0.5075, 0.4277], ["O", 0.3617, 0.2944, 0.4513], ["O", 0.745, 0.1974, 0.3416], ["Zn", 0.7633, 0.3503, 0.2903], ["O", 0.4203, 0.0163, 0.5506], ["Zn", 0.1743, 0.1382, 0.4606], ["Y", 0.0105, 0.69, 0.4687], ["Y", 0.9738, 0.271, 0.8431], ["Y", 0.208, 0.714, 0.7043], ["O", 0.7292, 0.9142, 0.4977], ["O", 0.6028, 0.0722, 0.888], ["O", 0.7414, 0.2326, 0.2295], ["Y", 0.9314, 0.9214, 0.5148], ["O", 0.5785, 0.907, 0.5882], ["O", 0.796, 0.0259, 0.6927], ["O", 0.7519, 0.4895, 0.7746], ["Y", 0.5634, 0.9888, 0.493], ["H", 0.2797, 0.0853, 0.195], ["H", 0.8102, 0.2774, 0.2019], ["H", 0.21, 0.6683, 0.2134], ["H", 0.5627, 0.6747, 0.2089], ["H", 0.6132, 0.0695, 0.9257], ["H", 0.8788, 0.4334, 0.907], ["H", 0.9327, 0.7191, 0.9174], ["H", 0.3538, 0.7585, 0.9017]]}, "structure_after_r2scan": {"lattice_angstrom": [[10.97, 0.0, 0.0], [-5.485, 9.5, 0.0], [0.0, 0.0, 25.364]], "sites_fractional": [["W", 0.2355, 0.7386, 0.0603], ["S", 0.9033, 0.4071, 0.0001], ["S", 0.9036, 0.4065, 0.1227], ["W", 0.4031, 0.0721, 0.0592], ["S", 0.068, 0.7362, 0.9981], ["S", 0.0698, 0.7406, 0.1223], ["W", 0.2352, 0.2401, 0.059], ["S", 0.9014, 0.9059, 0.9976], ["S", 0.9024, 0.9042, 0.1218], ["W", 0.4021, 0.5716, 0.0594], ["S", 0.0675, 0.2392, 0.9976], ["S", 0.0699, 0.2385, 0.1223], ["W", 0.5685, 0.9056, 0.06], ["S", 0.2349, 0.5717, 0.998], ["S", 0.2369, 0.5721, 0.122], ["W", 0.5688, 0.4047, 0.0601], ["S", 0.2356, 0.0723, 0.9969], ["S", 0.2331, 0.0716, 0.1189], ["W", 0.7359, 0.7384, 0.0596], ["S", 0.4034, 0.4057, 0.9975], ["S", 0.4016, 0.4047, 0.1217], ["W", 0.9032, 0.072, 0.0604], ["S", 0.5693, 0.7396, 0.9976], ["S", 0.5686, 0.7383, 0.1211], ["W", 0.736, 0.2391, 0.0611], ["S", 0.4014, 0.904, 0.9979], ["S", 0.4023, 0.9064, 0.1218], ["W", 0.9022, 0.573, 0.0612], ["S", 0.571, 0.2392, 0.9984], ["S", 0.5683, 0.238, 0.1222], ["W", 0.0672, 0.9036, 0.0588], ["S", 0.7352, 0.5704, 0.9986], ["S", 0.7341, 0.5721, 0.1226], ["W", 0.0697, 0.4055, 0.0606], ["S", 0.7375, 0.0734, 0.9994], ["S", 0.7356, 0.0709, 0.1223], ["Y", 0.8998, 0.795, 0.6364], ["Zn", 0.8674, 0.3809, 0.6449], ["Y", 0.3864, 0.3599, 0.5348], ["O", 0.7984, 0.7038, 0.3176], ["Y", 0.1018, 0.5179, 0.3616], ["Zn", 0.7495, 0.314, 0.4052], ["Zn", 0.8862, 0.4354, 0.7733], ["Zn", 0.7347, 0.0689, 0.2649], ["O", 0.8698, 0.5505, 0.6194], ["O", 0.7927, 0.4906, 0.4952], ["O", 0.1331, 0.8502, 0.8712], ["O", 0.5352, 0.9402, 0.2803], ["Zn", 0.1884, 0.9296, 0.3827], ["Y", 0.618, 0.8837, 0.8515], ["Zn", 0.6105, 0.2409, 0.8779], ["O", 0.5867, 0.3437, 0.2946], ["O", 0.5231, 0.5629, 0.4808], ["O", 0.7032, 0.687, 0.688], ["O", 0.9353, 0.3549, 0.4193], ["Zn", 0.7857, 0.9804, 0.4306], ["Zn", 0.6777, 0.5488, 0.4544], ["Y", 0.4566, 0.6571, 0.4148], ["O", 0.4711, 0.155, 0.7215], ["O", 0.7849, 0.2312, 0.7863], ["O", 0.0579, 0.0214, 0.6789], ["O", 0.4469, 0.4658, 0.3612], ["O", 0.911, 0.9907, 0.5928], ["O", 0.3481, 0.2514, 0.6412], ["O", 0.4377, 0.1816, 0.8361], ["O", 0.8565, 0.0305, 0.8619], ["O", 0.2124, 0.1363, 0.3711], ["Y", 0.4753, 0.1559, 0.6259], ["Y", 0.97, 0.307, 0.5048], ["O", 0.2729, 0.7339, 0.2338], ["O", 0.5727, 0.1708, 0.4428], ["Y", 0.6341, 0.0879, 0.7317], ["O", 0.1069, 0.8975, 0.3021], ["O", 0.8727, 0.0106, 0.2542], ["O", 0.1329, 0.9277, 0.4572], ["Zn", 0.0445, 0.6344, 0.5804], ["Zn", 0.7686, 0.8216, 0.2692], ["O", 0.8628, 0.7224, 0.8966], ["O", 0.9628, 0.2943, 0.5992], ["O", 0.2654, 0.2935, 0.2579], ["O", 0.3023, 0.5805, 0.734], ["Zn", 0.4299, 0.2863, 0.2534], ["Y", 0.3308, 0.5545, 0.818], ["O", 0.7624, 0.7121, 0.5644], ["O", 0.3506, 0.7459, 0.8633], ["O", 0.8402, 0.7462, 0.4448], ["O", 0.5741, 0.6798, 0.2495], ["Zn", 0.8717, 0.8267, 0.3784], ["Y", 0.1214, 0.1754, 0.614], ["Zn", 0.6595, 0.2859, 0.5079], ["Zn", 0.2311, 0.249, 0.7901], ["Zn", 0.17, 0.4642, 0.6043], ["O", 0.6742, 0.437, 0.3941], ["O", 0.4406, 0.5311, 0.5971], ["O", 0.3219, 0.9229, 0.6598], ["Zn", 0.5284, 0.3075, 0.7694], ["Y", 0.6887, 0.5855, 0.8455], ["O", 0.1896, 0.3637, 0.6637], ["O", 0.052, 0.2389, 0.7687], ["O", 0.3865, 0.0208, 0.3543], ["Zn", 0.225, 0.9669, 0.5306], ["O", 0.0653, 0.5509, 0.5137], ["O", 0.2104, 0.6534, 0.6169], ["Zn", 0.1126, 0.4037, 0.7248], ["O", 0.102, 0.3107, 0.3384], ["O", 0.3267, 0.6226, 0.3294], ["O", 0.3696, 0.102, 0.2235], ["O", 0.2516, 0.8463, 0.7726], ["O", 0.5859, 0.8979, 0.4072], ["O", 0.1933, 0.3848, 0.5376], ["O", 0.4116, 0.7407, 0.4919], ["O", 0.9787, 0.1205, 0.4672], ["Zn", 0.3936, 0.3199, 0.8764], ["Zn", 0.9808, 0.6947, 0.3138], ["O", 0.5829, 0.8868, 0.7712], ["Zn", 0.636, 0.5199, 0.3318], ["O", 0.1922, 0.1242, 0.5407], ["O", 0.5821, 0.4025, 0.8964], ["Y", 0.5685, 0.7153, 0.5498], ["O", 0.1567, 0.0523, 0.7934], ["Zn", 0.8345, 0.661, 0.7372], ["Zn", 0.3122, 0.4473, 0.3036], ["Y", 0.9771, 0.921, 0.8453], ["O", 0.8153, 0.3241, 0.8912], ["Zn", 0.7309, 0.5217, 0.567], ["O", 0.8138, 0.7876, 0.7908], ["O", 0.8916, 0.0058, 0.3639], ["Y", 0.3196, 0.9298, 0.2757], ["O", 0.9896, 0.4746, 0.7068], ["Y", 0.7667, 0.0751, 0.6055], ["O", 0.0193, 0.7605, 0.7032], ["O", 0.7428, 0.1694, 0.5258], ["Y", 0.4147, 0.467, 0.6788], ["O", 0.0877, 0.7077, 0.3862], ["Zn", 0.3689, 0.8417, 0.6003], ["Zn", 0.4377, 0.7376, 0.2712], ["O", 0.0721, 0.5071, 0.8192], ["Zn", 0.2489, 0.3408, 0.4002], ["Zn", 0.9584, 0.0861, 0.7215], ["Y", 0.0827, 0.1075, 0.301], ["Zn", 0.6919, 0.8237, 0.7322], ["Zn", 0.9169, 0.2004, 0.3715], ["Zn", 0.2462, 0.5671, 0.5018], ["O", 0.415, 0.4028, 0.7672], ["Zn", 0.2924, 0.9903, 0.8316], ["O", 0.0427, 0.8023, 0.5524], ["Y", 0.223, 0.996, 0.7184], ["O", 0.6878, 0.1991, 0.6516], ["O", 0.9485, 0.5111, 0.3012], ["Y", 0.4539, 0.2412, 0.3875], ["Zn", 0.1541, 0.7088, 0.8334], ["Zn", 0.5622, 0.0125, 0.3568], ["O", 0.5646, 0.3299, 0.563], ["O", 0.5422, 0.6569, 0.8512], ["O", 0.2384, 0.3427, 0.8598], ["O", 0.2351, 0.5008, 0.4276], ["O", 0.3485, 0.2831, 0.4527], ["O", 0.7439, 0.1868, 0.3395], ["Zn", 0.7672, 0.3485, 0.2886], ["O", 0.4047, 0.004, 0.5506], ["Zn", 0.1576, 0.1214, 0.4565], ["Y", 0.0001, 0.6793, 0.4674], ["Y", 0.9462, 0.2559, 0.8424], ["Y", 0.1888, 0.6975, 0.7042], ["O", 0.7165, 0.9038, 0.4991], ["O", 0.5845, 0.0491, 0.8925], ["O", 0.7707, 0.2383, 0.2281], ["Y", 0.9189, 0.9104, 0.5159], ["O", 0.5607, 0.8933, 0.5878], ["O", 0.7775, 0.015, 0.6927], ["O", 0.7329, 0.4796, 0.7774], ["Y", 0.549, 0.9759, 0.4933], ["H", 0.3083, 0.0889, 0.1939], ["H", 0.8634, 0.2857, 0.2125], ["H", 0.1897, 0.6425, 0.2316], ["H", 0.5676, 0.6637, 0.2119], ["H", 0.6578, 0.0804, 0.9189], ["H", 0.8579, 0.4209, 0.9022], ["H", 0.9532, 0.7296, 0.9045], ["H", 0.3377, 0.7545, 0.9005]]}, "definitions": "The barrier for holes is the channel's valence edge less the insulator's, and that for electrons is the insulator's conduction edge less the channel's. By our own rule, the glass's valence edge passes over one filled level for every 20 anions, which in oxides usually puts it 0.2 to 0.7 eV under the highest, and with nitrogen can put it further. Its conduction edge passes over up to as many empty levels that are spread over fewer than ten atoms.", "run_times": ["r²SCAN and HSE06 on the channel in our DFT code, 2 runs (3 to 12 atoms): 22 to 28 s each on 16 vCPUs (AMD EPYC, Intel Xeon).", "melt, quench and vibrations of the glass with PET-MAD, 6 runs (121 atoms): 2,053 to 3,051 s each on 4 vCPUs (AMD EPYC).", "r²SCAN relaxation of the glass in our DFT code, 6 runs (121 atoms): 161 to 612 s each on 16 vCPUs (AMD EPYC).", "levels of the glass in our DFT code, once with HSE06 and twice with dielectric-dependent PBE0, 6 runs (121 atoms): 383 to 697 s each on 16 vCPUs (AMD EPYC, Intel Xeon).", "melt and quench of the film with PET-MAD, 16 runs (144 atoms): 1,755 to 3,097 s each on 4 vCPUs (AMD EPYC, Intel Xeon).", "relaxation of the sheet on the film with PET-MAD and D3, 16 runs (180 atoms): 437 to 647 s each on 4 vCPUs (AMD EPYC, Intel Xeon).", "r²SCAN+rVV10 relaxation of the stack in our DFT code, 16 runs (180 atoms): 72 to 144 s each on 16 vCPUs (AMD EPYC, Intel Xeon)."]}